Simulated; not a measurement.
{"film": "amorphous Nb₂O₅", "guest": "Sc", "method": "Plane-wave PAW DFT in our DFT code, at Γ, in fixed periodic cells with one added atom of the guest. Many starts were proposed by a learned potential, and r²SCAN found every structure here, with a cutoff of 330 eV, coarse grids and a held total spin. Energies are single points at those structures, with a free spin and the program's search for lower electronic states, in r²SCAN, r²SCAN+rVV10 and PBEsol at 570 eV, and in HSE06 and DD-PBE0 at 510 eV. (The cutoffs are smooth, and the program's warnings quote their upper ends, 10% higher.) Another method may prefer another site, spin or path than r²SCAN's. DD-PBE0 is PBE0 with 1/ε∞ of exact exchange, here 0.21. A full shell with a wide gap was tested for a magnetic state only in r²SCAN. There is no spin–orbit coupling, and no thermal or zero-point term. A cell's highest filled and lowest empty Kohn–Sham levels are given where they lie at the guest, shifted for its images, which can put them outside the gap.", "cells": "The film is modelled by 6 periodic cells, with no surface, which were chosen from 8 for a low energy and a wide gap. First the learned potential PET-MAD-S 1.6 quenched them from the melt at a median rate of about 60 K/ps, with springs to keep hot anions from pairing. r²SCAN, in an earlier build of our DFT code, then aged each by keeping whichever of over 100 local disturbances lowered it, and r²SCAN+rVV10 relaxed it to zero stress. This record uses 2 of them.", "check_against_measurements": "We found no measured energy of solution or charge level to check these against. Ten ions' bonds in silica, two silicate glasses and As₂Se₃ were a mean of 3.7% from those in X-ray absorption, and mostly too long, which missed our mark of 3%. The measured ions have compensating charges nearby, which these lack, and six are in a glass of another composition.", "known_errors": "Cells scatter by a median 0.14 eV, and in 10 trials another seed's first search moved the stablest energy by a mean of 0.15 eV (each about 6% of a typical one), and at worst by 0.65 eV. In cells four times as large, 9 energies at charge +1 moved by a mean of 0.02 eV (about 1%), 16 at +2 by 0.10 eV (2%), and 10 at higher charges by 0.25 eV (5%), and at worst by 0.53 eV. About a tenth of charged sites have a potential that is centred away from the guest, and can be further off. VASP's r²SCAN, at the same structures, differed from 21 energies of solution by a mean of 0.04 eV (1.5%). A search twice as hard found a site over 0.1 eV lower for 16 of 81 charges, and ended that much higher for 3. Real films have rarer and deeper sites, and other defects, than a few small cells do, and their density may differ.", "film_alone": {"atoms_in_a_cell": {"Nb": 30, "O": 75}, "density_g_per_cm3": 4.68, "r²SCAN_permittivity_at_Γ_as_a_median_of_three_cells": {"static": 28.26, "optical": 4.8}, "gap_at_Γ_eV": {"r²SCAN": 3.12, "r²SCAN+rVV10": 3.12, "PBEsol": 2.72, "HSE06": 4.12, "DD-PBE0": 4.53}}, "definitions": "An energy of solution is that of moving one atom from its own crystal (hcp Sc, relaxed in each semilocal method on a dense mesh), or from the vacuum, to the lowest site found in a cell. Any electrons go to or from the middle of that method's gap. A real contact sets another Fermi level, and each eV higher adds the charge × 1 eV, so a negative energy needn't mean that the metal dissolves. A charge is the whole cell's, and needn't be the guest's oxidation state. Its images are corrected by Kumagai and Oba's scheme. Charges from 0 to +3 were tried. A learned potential relaxed over 100 starts in a cell, in its voids and its bonds, and at each charge r²SCAN relaxed the lowest few and some others. In cell 1 r²SCAN also started from low sites found there for Ir, Au and Mo. In cell 2 r²SCAN also started from low sites found there for Fe, Ga and Pt. The guest replaces no atom, so a slow reaction with the film could end lower. A charge has values only if r²SCAN leaves no loose electron, hole or spin in the film in at least half of the cells, though the film's own bonds may take up or give a pair of electrons. A level under 0 or over the gap lies in a band. Two of the film's atoms count as bonded up to 0.33 Å over their covalent radii's sum, unless both are Si, Ge, B or P and they share two or more N, O or C neighbours. A bond is listed as broken or made only if their distance also changes by over 0.5 Å, and a metal's contacts with metals, Si or Ge aren't listed.", "stablest_charge_at_mid-gap": {"r²SCAN": "+3", "r²SCAN+rVV10": "+3", "PBEsol": "+3", "HSE06": "+3", "DD-PBE0": "+3"}, "its_mean_energy_of_solution_eV": {"from_its_crystal": {"r²SCAN": -8.31, "r²SCAN+rVV10": -8.48, "PBEsol": -7.74}, "from_the_free_atom": {"r²SCAN": -12.32, "r²SCAN+rVV10": -12.67, "PBEsol": -12.27, "HSE06": -12.44, "DD-PBE0": -12.31}}, "references'_moments_μB": {"the_free_atom": 1.0, "an_atom_of_its_crystal": {"r²SCAN": 0.7, "r²SCAN+rVV10": 0.7, "PBEsol": 0.0}}, "methods_agree_on": {"the_sign_from_its_crystal": true, "the_sign_from_the_free_atom": true}, "by_charge": {"+3": {"mean_from_its_crystal_eV": {"r²SCAN": -8.31, "r²SCAN+rVV10": -8.48, "PBEsol": -7.74}, "mean_from_the_free_atom_eV": {"r²SCAN": -12.32, "r²SCAN+rVV10": -12.67, "PBEsol": -12.27, "HSE06": -12.44, "DD-PBE0": -12.31}, "r²SCAN_lowest_sites": {"cell 1": {"from_its_crystal_eV": -8.31, "charge_correction_in_that_eV": 0.5, "film's_bonds_changed": {"made": {"Nb–O": 2}}, "neighbours_Å": "O 2.06, O 2.10, O 2.10, O 2.14, O 2.15, O 2.20", "guest's_Bader_charge_e": 2.14, "cell's_moment_μB": 0, "atoms_within_3.6_Å_of_the_guest_xyz": "O -2.06 0.03 -0.08; O 0.63 -1.68 1.09; O -0.34 1.45 1.48; O 1.93 0.83 0.42; O 0.17 0.93 -1.93; O 0.46 -1.62 -1.42; O -1.50 2.62 -0.62; O 1.39 -0.08 2.91; Nb 1.28 1.98 2.22; Nb -2.54 1.89 0.76; Nb 0.97 -0.55 -3.07; O 2.54 0.09 -2.20; Nb 3.34 -0.01 -0.45; O -1.30 -0.89 -3.06; Nb -0.11 2.89 -1.95; O 2.87 -1.96 -0.45; Nb 1.46 -3.18 -0.26"}, "cell 2": {"from_its_crystal_eV": -8.31, "charge_correction_in_that_eV": 0.65, "film's_bonds_changed": {"broken": {"Nb–O": 5}, "made": {"Nb–O": 5}}, "neighbours_Å": "O 2.05, O 2.06, O 2.15, O 2.16, O 2.21, O 2.23", "guest's_Bader_charge_e": 2.17, "cell's_moment_μB": 0, "atoms_within_3.6_Å_of_the_guest_xyz": "O 1.48 -0.35 1.37; O -0.91 0.57 1.76; O 0.68 1.55 -1.34; O -1.29 -1.73 0.05; O -1.46 0.24 -1.64; O 0.72 -1.49 -1.50; Nb -1.05 -1.94 -2.03; O 0.99 2.55 1.26; Nb 0.64 -0.39 3.22; Nb -0.57 1.53 -2.98; O -0.44 -1.97 2.73; Nb 1.56 3.04 -0.48"}}}}, "charges_with_no_value": {"0": "In r²SCAN an electron lies in the film, away from the guest, in most or all of the cells.", "+1": "In r²SCAN an electron lies in the film, away from the guest, in most or all of the cells.", "+2": "In r²SCAN an electron lies in the film, away from the guest, in most or all of the cells."}, "doubts": ["Some of these results are doubtful; see the notes after them."], "notes_on_the_results": {"doubts": ["At charge +3 in cell 2, the film ends 0.67 eV lower in r²SCAN once the guest is taken out again, and that gain isn't counted."]}, "run_times": ["the guest's starting places, by geometry alone, 2 runs: 7 to 8 s each on 4 vCPUs (AMD EPYC 9755).", "relaxations with a learned potential, and not DFT, 16 runs (106 atoms): 3 to 11 s each on one shared H100.", "relaxations at each charge, in r²SCAN at the searches' cutoff, in our DFT code, 2 runs (106 atoms): 76 to 80 s each on one H100.", "relaxations at each charge, in r²SCAN at the searches' cutoff, in our DFT code, 4 runs (106 atoms): 2 to 343 s each on 4 vCPUs (AMD EPYC 9755).", "single points in r²SCAN, then r²SCAN+rVV10, then PBEsol, with the search for lower states, in our DFT code, 4 runs (105 to 106 atoms): 90 to 157 s each on 8 vCPUs (AMD EPYC, AMD EPYC 9755, Intel Xeon).", "single points in HSE06, then DD-PBE0, with the search for lower states, in our DFT code, 2 runs (105 atoms): 14 to 19 s each on one H200.", "relaxations of the film with the guest taken out, in r²SCAN at the searches' cutoff, in our DFT code, 2 runs (105 atoms): 82 to 111 s each on 4 vCPUs (AMD EPYC 9755).", "single points in r²SCAN, with the search for lower states, in our DFT code, 2 runs (105 atoms): 75 to 92 s each on 8 vCPUs (AMD EPYC 9755).", "single points in HSE06, then DD-PBE0, with the search for lower states, in our DFT code, 2 runs (106 atoms): 18 to 22 s each on one H100.", "the free atom in r²SCAN, in our DFT code (1 atoms): 70 s on 8 vCPUs (AMD EPYC).", "the free atom in r²SCAN+rVV10, in our DFT code (1 atoms): 98 s on 8 vCPUs (AMD EPYC).", "the free atom in PBEsol, in our DFT code (1 atoms): 54 s on 8 vCPUs (AMD EPYC).", "the free atom in HSE06, in our DFT code (1 atoms): 101 s on 8 vCPUs (AMD EPYC).", "the free atom in DD-PBE0, in our DFT code (1 atoms): 133 s on 8 vCPUs (AMD EPYC 9755).", "the guest's own crystal, relaxed in r²SCAN, in our DFT code (2 atoms): 36 s on 8 vCPUs (AMD EPYC).", "the guest's own crystal, relaxed in r²SCAN+rVV10, in our DFT code (2 atoms): 35 s on 8 vCPUs (AMD EPYC).", "the guest's own crystal, relaxed in PBEsol, in our DFT code (2 atoms): 18 s on 8 vCPUs (AMD EPYC)."]}